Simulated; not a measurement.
{"formula": "Sr2VN3", "space_group": "C2/c", "property": "point defect", "of": {"defect": "interstitial H"}, "method": {"name": "HSE06 supercell at one k-point, with the atoms held where r²SCAN left them after a search in PBEsol, and corrected for its size", "program": "VASP 6.6.1, with our DFT code for the band gap and the permittivities, and pydefect 0.10.1 for the correction", "known_error": "Hydrogen's levels were 0.09 eV from measured ones on average in eight semiconductors."}, "notes": ["Charges from +1 to −1 were calculated, in a supercell of 72 atoms whose images lie 10.2 Å apart. There, at one mean-value k-point, away from Γ, VASP relaxed eleven defect structures with PBEsol, and then, with r²SCAN, the best at each charge that the defect held. A relaxation stops, often at its first step in the second functional, once it is predicted to gain under 4 meV more in the first or 8 meV in the second, and that gain is counted. One that runs out of steps may have up to 50 meV left. The size correction (after Kumagai and Oba) uses a static permittivity of 15 to 25 by axis.", "Only its likeliest places were calculated, so a lower one may have been missed. Only the nearest neighbours are listed, so longer bonds may be left out.", "The remaining notes are on the crystal's structure and ground state.", "The gap in r²SCAN is typically 20 to 30% too narrow, by our tests."], "caution": "Some of these results are doubtful; see the notes after them.", "values": {"host_band_gap_eV": 2.54, "stable_charges": [1, -1], "further_charges_may_be_stable": true, "transition_levels": [{"charges": "+1/-1", "above_valence_band_eV": 2.11, "below_conduction_band_eV": 0.43}]}, "structure": {"cell": {"a": 5.703, "b": 10.987, "c": 12.296, "beta": 90.75}, "sites": [["Sr", "8f", 0.2456, 0.1109, 0.4228], ["Sr", "8f", 0.2464, 0.1973, 0.8539], ["V", "8f", 0.2449, 0.4978, 0.3359], ["N", "4e", 0, 0.0237, 0.25], ["N", "4e", 0, 0.5516, 0.25], ["N", "8f", 0.2239, 0.3399, 0.3666], ["N", "8f", 0.2394, 0.0894, 0.0467]], "relaxed_in": "r²SCAN", "starting_structure": "a calculated one from the Materials Project"}, "ground_state": {"method": "r²SCAN", "program": "our DFT code", "energy_above_hull_meV_per_atom": 0, "magnetic_order": "none"}, "notes_on_the_results": {"notes": ["VASP then ran HSE06 on four of the defect's structures and on the perfect cell, with the atoms held. Those are the states that were stable in r²SCAN or might become so, and the hybrid hasn't tested any other charge. The valence-band top is the perfect cell's highest level, moved by r²SCAN's step from its k-point to the true top, and the gap of 2.5 eV is HSE06's by our DFT code.", "As the Fermi level rises through the gap, the defect's charge goes from +1 to −1. (+1/−1) lies 2.11 eV above the valence-band top and 0.43 eV below the conduction-band bottom. It takes more than one electron at once, but there the charge 0 lies 0.04 eV higher, so near that a negative U isn't shown.", "Counting from the valence-band top, the study from r²SCAN's energies, in the same gap, has (+1/−1) at 2.05 eV.", "At a charge of +1, it has 1 N at 1.04 Å. At a charge of −1, it has 4 Sr at 2.24 to 2.29 Å and 4 N at 2.52 to 2.70 Å.", "HSE06 often makes so wide a gap too narrow, by a few tenths of an eV or, in the widest, by over 2 eV, so levels may lie further from one edge or both than is given, and one just inside the true gap may be missed."]}, "run_times": {"this_property": ["Our DFT code, r²SCAN single point (24 atoms, 30 k-points): 16 s on 4 vCPUs (AMD EPYC).", "Our DFT code, HSE06 single point with band energies (24 atoms, 30 k-points, bands at 5 k-points): 4.6 min on 16 vCPUs (AMD EPYC).", "Our DFT code, r²SCAN single point with band energies (24 atoms, 75 k-points, bands at 4 k-points): 12 s on 16 vCPUs (AMD EPYC).", "Our DFT code, r²SCAN DFPT Γ-point phonons, permittivity and Born charges with their ground state (24 atoms, 48 k-points, further k-points of its own for the field's response): 99 s on 16 vCPUs (AMD EPYC).", "pydefect, finite-size charge corrections, 16 runs: 2 to 3 s each on 4 vCPUs (AMD EPYC), summing to 35 s.", "Its runs, timed or not, include those on the perfect crystal, and the semilocal search for the defect's structures."]}}